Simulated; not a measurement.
{"formula": "BaGe2As2", "space_group": "P4_2mc", "property": "piezoelectric response", "method": {"name": "r²SCAN+rVV10, from the Berry phases and stresses of strained cells, the Born charges and the vibrations at Γ, at 0 K, with the response to a field in r²SCAN", "program": "dft", "known_error": "In our tests of r²SCAN on three crystals like wurtzite, d₃₃ was 2 to 20% from the measured one, and a soft crystal's coefficients, or those whose electrons' and atoms' parts largely cancel, can be much further off."}, "notes": ["The coefficients are the independent ones of one domain, in Voigt's notation, with x along a and y in the plane of a and b. e is for a held strain, and d for a free crystal. Both change sign in the inverted crystal."], "caution": "Some of these results are doubtful; see the notes after them.", "structure": {"cell": {"a": 7.815, "c": 8.663}, "sites": [["Ba", "2a", 0, 0, 0], ["Ba", "2c", 0, 0.5, 0.023], ["Ge", "4e", 0.1633, 0.5, 0.6076], ["Ge", "4e", 0.3346, 0.5, 0.3673], ["As", "8f", 0.2307, 0.2457, 0.7555]], "relaxed_in": "r²SCAN+rVV10", "starting_structure": "a measured one from the Crystallography Open Database"}, "values": {"largest_longitudinal_e_C_per_m2": 0.03, "largest_longitudinal_d_pC_per_N": 0.3, "largest_shear_d_pC_per_N": 1.2, "size_of_hydrostatic_d_pC_per_N": 0.7, "largest_longitudinal_g_mV_m_per_N": 1.9, "largest_thickness_coupling_k2_percent": 0.0, "largest_shear_thickness_coupling_k2_percent": 0.0, "largest_clamped_film_e31f_C_per_m2": 0.05, "largest_harvesting_figure_GPa": 0.02, "e_C_per_m2": {"e15": -0.04, "e31": 0.04, "e33": 0.03}, "d_pC_per_N": {"d15": -1.2, "d31": 0.3, "d33": 0.2}, "elastic_constants_GPa": {"C11": 107, "C12": 18.7, "C13": 31.1, "C33": 91.6, "C44": 33.9, "C66": 24.1}}, "ground_state": {"method": "r²SCAN+rVV10", "program": "dft", "energy_above_hull_meV_per_atom": 0, "magnetic_order": "none"}, "notes_on_the_results": {"notes": ["The longitudinal e is largest in size along c, at +0.03 C/m². Of that, +0.02 comes from the electrons with the atoms held, and +0.01 from the atoms' shifts.", "A plate's most nearly longitudinal thickness vibration has a coupling k² of under 0.1%, however the plate is cut. A shear thickness vibration's k² is under 0.1% in any cut.", "In a film that its substrate holds in the plane, the transverse coefficient e₃₁,f, which is the charge on its faces for a stretch in the plane, is up to 0.05 C/m² in size, with the film's normal along (x, y, z) = (0.53, 0.53, 0.67). With that normal, e₃₁,f is +0.05 C/m² for a stretch along (x, y, z) = (−0.47, −0.47, 0.74), against +0.03 for one across that. Of the +0.05, +0.04 comes from the electrons with the atoms held, and +0.01 from the atoms' shifts. The harvesting figure e₃₁,f²/ε is under 0.1 GPa.", "In size, the largest longitudinal d is 0.3 pC/N, along any direction 58° from c. The largest voltage coefficient g of a plate with electrodes on its faces, which is d over the free crystal's permittivity, both along its normal, is 1.9 mV m/N, along any direction 56° from c. The largest shear coefficient of any cut is 1.2 pC/N in size, with the field along any direction normal to c, and the shear in a plane that contains the field. The hydrostatic coefficient, which is the polarisation that an equal pressure on all sides gives, is 0.7 pC/N in size. For a field along the polar axis, in whichever sense gives the larger result, the least of the three principal strain coefficients is 0.2 pC/N. That is no further from zero than its error of 0.8 pC/N, so its sign isn't settled.", "No total e here reaches 0.1 C/m², and two programs' values can differ by 0.02 C/m², so e and the figures that follow from it are rough.", "The remaining notes are on the crystal's structure and ground state.", "In r²SCAN+rVV10, a gap as narrow as this crystal's is often half the real one, or less."]}, "run_times": {"this_property": ["r²SCAN+rVV10 finite-difference Γ-point phonons with their ground state (20 atoms, 5×5×5 k-mesh): 9.1 min on 16 vCPUs (AMD EPYC).", "r²SCAN DFPT permittivity and Born charges with their ground state (20 atoms, 5×5×5 k-mesh, further k-points of its own for the field's response): 3.7 min on 16 vCPUs (AMD EPYC).", "r²SCAN+rVV10 single point with Berry-phase polarisation, 5 runs (20 atoms, 6×6×6 k-mesh): 28 to 55 s each on 16 vCPUs (AMD EPYC), summing to 3.1 min.", "Together these used 4.2 vCPU-hours."]}}